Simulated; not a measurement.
{"formula": "SrNi4O8", "space_group": "R-3m", "property": "electric field gradients and quadrupole couplings", "method": {"name": "r²SCAN+U (U = 2.4 eV on Ni)", "program": "our DFT code", "known_error": "In our tests on 74 crystals, none a known magnet or with a U, 83 quadrupole couplings lay typically 10% from the measured ones, but small ones can be far off, and in four salts with nearly degenerate d orbitals Fe's Mössbauer splittings were mostly 1.6 to 3 times too large."}, "notes": ["The gradients are for atoms at rest. Vzz is the tensor's principal value of largest size. A coupling is the size of eQVzz/h, for the isotope's tabulated quadrupole moment Q (Stone, IAEA, INDC(NDS)-0833, 2021). A site's number counts its element's sites in the structure's order.", "The gradients are those of the magnetic state, whose order, uneven filling of the orbitals or slight distortion can give a site a gradient or an asymmetry that the structure's symmetry forbids. Where it makes a site's atoms differ, the largest is given. An NQR line leaves out the hyperfine field of that order, which would split it.", "The remaining notes are on the crystal's structure and ground state.", "In our tests on oxides of divalent Mn or Ni, the gap in r²SCAN with a U was mostly too narrow, by up to 1.8 eV.", "r²SCAN+U can choose the wrong magnetic order, or give one to a crystal that really has none."], "caution": "Some of these results are doubtful; see the notes after them.", "structure": {"cell": {"a": 5.667, "c": 17.921}, "sites": [["Sr", "3a", 0, 0, 0], ["Ni", "3b", 0, 0, 0.5], ["Ni", "9d", 0.5, 0, 0.5], ["O", "6c", 0, 0, 0.2199], ["O", "18h", 0.1562, 0.8438, 0.1114]], "relaxed_in": "r²SCAN+U (U = 2.4 eV on Ni)", "starting_structure": "a calculated one from the Materials Project"}, "values": {"sites": {"Sr": {"Vzz_1e21_V_per_m2": -17.9, "asymmetry": 0.0, "isotope": "87Sr", "quadrupole_coupling_size_MHz": 132, "highest_NQR_line_MHz": 22.0}, "Ni1": {"Vzz_1e21_V_per_m2": 1.08, "asymmetry": 0.01, "isotope": "61Ni", "quadrupole_coupling_size_MHz": 4.25, "highest_NQR_line_MHz": 2.12}, "Ni2": {"Vzz_1e21_V_per_m2": 4.14, "asymmetry": 0.14, "isotope": "61Ni", "quadrupole_coupling_size_MHz": 16.2, "highest_NQR_line_MHz": 8.14}, "O1": {"Vzz_1e21_V_per_m2": -4.43, "asymmetry": 0.0, "Vzz_axis": "along c", "isotope": "17O", "quadrupole_coupling_size_MHz": 2.74, "highest_NQR_line_MHz": 0.823}, "O2": {"Vzz_1e21_V_per_m2": -10.6, "asymmetry": 0.37, "Vzz_axis": "towards a neighbouring Ni", "isotope": "17O", "quadrupole_coupling_size_MHz": 6.56, "highest_NQR_line_MHz": 1.92}}}, "ground_state": {"method": "r²SCAN+U", "program": "our DFT code", "energy_above_hull_meV_per_atom": 37, "magnetic_order": "antiferromagnetic"}, "notes_on_the_results": {"notes": ["By Löwdin's projections, O1's p orbital along the axis of Vzz holds 1.68 electrons, and the two across it 1.58 each on average; O2's p orbital along the axis of Vzz holds 1.82 electrons, and the two across it 1.56 each on average. These counts move charge from anions to cations, so they compare only between sites with like neighbours, and to about 0.03 electron. They can explain a change of tens of percent in a gradient, but no smaller one.", "The gradient at Ni1 and Ni2 is less sure than the known error says. In our repeats of gradients over 0.3 × 10²¹ V/m² that passed our other checks, our DFT code's and VASP's sizes differed by over a quarter at 17 of 48 sites of Ni and 12 of 44 of Ir, against 4% of all others.", "The remaining notes are on the crystal's structure and ground state.", "Learned potentials relaxed some other structures of this formula and put them higher, and DFT didn't calculate them, so one may still be lower."]}, "run_times": {"this_property": ["Our DFT code, r²SCAN+U single point with electric field gradients (26 atoms, 200 k-points, spin-polarised): 74 s on 16 vCPUs (Intel Xeon).", "Our DFT code, r²SCAN+U single point (26 atoms, 200 k-points, spin-polarised): 1.8 min on 16 vCPUs (Intel Xeon).", "Together these used 48 vCPU-minutes."]}}